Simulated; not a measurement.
{"formula": "Zr0.75Cr0.25O2", "space_group": "P2_1/c", "property": "random alloy", "of": {"alloy": "Zr1-xCrxO2", "x": 0.25}, "method": {"name": "r²SCAN on a special quasirandom cell of 48 atoms, at 0 K and without the entropy of mixing; the gap is HSE06's without spin–orbit coupling, from that cell's highest filled level to its lowest empty one", "program": "The DFT code, and icet 4.0 for the arrangement", "known_error": "In our tests on 44 magnetic insulators of 3d metals, HSE06 missed the measured gap, mostly an edge of absorption, by 0.7 eV on average, and was usually too wide."}, "notes": ["The gap is that of one small arrangement, whose outermost levels may lie on a few atoms, so it can differ in a larger cell.", "Without a U, r²SCAN's gap in a compound with moments on an open d shell can be several times too narrow, or missing.", "r²SCAN can choose the wrong magnetic order for an end member, or give one to a crystal that really has none.", "The cell holds only 4 Cr atoms, so it is a rough stand-in for a random alloy."], "values": {"band_gap_eV": 2.6, "mixing_energy_meV_per_atom": 45.4, "interaction_parameter_eV_per_shared_site": 0.727, "formation_energy_eV_per_atom": -3.26, "net_spin_moment_μB_per_atom": 0.0, "mean_sizes_of_spin_moments_in_atomic_spheres_μB": {"Cr": 1.64}, "density_g_per_cm3": 5.59, "volume_Å3_per_atom": 11.24, "volume_above_vegards_law_percent": 1.8}, "structure": {"cell": {"a": 5.039, "b": 5.031, "c": 5.361, "beta": 97.11}, "sites": [[{"Zr": 0.75, "Cr": 0.25}, "4e", 0.2303, 0.0334, 0.2943], ["O", "4e", 0.0539, 0.7499, 0.5445], ["O", "4e", 0.4394, 0.1989, 0.6278]], "relaxed_in": "r²SCAN", "starting_structure": "one between the relaxed ZrO2 and CrO2, both begun in the structure of ZrO2, which is a measured one from the Crystallography Open Database"}, "ground_state": {"method": "r²SCAN", "program": "dft", "energy_above_hull_meV_per_atom": 93}, "notes_on_the_results": {"notes": ["Among measured and predicted phases the hull is of ZrO2 (P2_1/c) and CrO2 (P4_2/mnm), and lies 48 meV per atom below the end members in this structure, from which the mixing energy is taken.", "The cell's spins were started in the antiferromagnetic order that was found for CrO2. No other start was tried, so a lower state may exist, and a real alloy's spins may be disordered. The mixing energy is taken from each end member's own lowest state, which for ZrO2 has no moments.", "The search for the arrangement kept half of the Cr atoms on the sites of each direction of spin, as a random alloy has them on average.", "The structure is the supercell's average, in ZrO2's symmetry, and the atoms lie up to 0.43 Å from its sites. A learned potential took the relaxation's first steps, and DFT finished it.", "The formation energy is relative to ω-Zr (lower in r²SCAN than its usual form), antiferromagnetic bcc Cr and O₂ molecules."]}, "run_times": {"this_property": ["r²SCAN single point, 2 runs (12 atoms): 11 s (72 k-points, spin-polarised) and 20 s (280 k-points) on 4 vCPUs (Intel Xeon).", "r²SCAN single point (48 atoms, 80 k-points, spin-polarised): 3.4 min on 16 vCPUs (Intel Xeon).", "r²SCAN relaxation (12 atoms, 72 k-points, 5 steps): 11 s on 4 vCPUs (Intel Xeon).", "r²SCAN relaxation (48 atoms, 48 k-points, spin-polarised, 7 steps): 6.5 min on 16 vCPUs (Intel Xeon).", "r²SCAN single point with band energies, 3 runs: from 6 s (12 atoms, 72 k-points, bands at 148 k-points) to 11 min (48 atoms, 80 k-points, bands at 68 k-points, spin-polarised) on 16 vCPUs (Intel Xeon), summing to 23 min.", "r²SCAN single point with band energies, 2 runs (12 atoms, 72 k-points): 5 s (bands at 31 k-points) and 10 s (bands at 10 k-points) on 4 vCPUs (Intel Xeon).", "The learned potential PET-OMat, first guess at the structure, which DFT may not use (12 atoms): 14 s on 4 vCPUs (AMD EPYC).", "r²SCAN single point, 15 runs (12 atoms): from 9 s (120 k-points, spin-polarised, light settings) to 30 s (150 k-points, spin-polarised, light settings) on 4 vCPUs (Intel Xeon), summing to 4.5 min.", "r²SCAN single point, 15 runs (spin-polarised): from 4 s (24 atoms, 60 k-points, light settings) to 37 s (12 atoms, 360 k-points) on 16 vCPUs, summing to 2.4 min.", "r²SCAN relaxation, 3 runs (12 atoms, spin-polarised): from 11 s (150 k-points, 9 steps) to 37 s (160 k-points, 7 steps) on 16 vCPUs, summing to 72 s.", "r²SCAN single point with band energies, 3 runs (12 atoms, 360 k-points, spin-polarised): from 8 s (bands at 17 k-points) to 16 s (bands at 327 k-points) on 16 vCPUs (AMD EPYC), summing to 33 s.", "The learned potential PET-OMat, relaxations of the shaken end members, with the choice of their supercell (48 atoms): 41 s on 4 vCPUs (AMD EPYC).", "icet and the learned potential PET-OMat, search for a special quasirandom structure, and its relaxation to start DFT from, 2 runs (48 atoms): 27 to 47 s each on 4 vCPUs.", "r²SCAN relaxation, unconverged, 2 runs (48 atoms, 48 k-points, spin-polarised, 6 steps): 5.0 to 6.5 min each on 16 vCPUs (Intel Xeon).", "HSE06 single point with band energies (48 atoms, 18 k-points, bands at 3 k-points, spin-polarised): 6.2 min on 32 vCPUs (Intel Xeon).", "Together these used 17 vCPU-hours.", "Its runs, timed or not, include those on its pure end members."]}}